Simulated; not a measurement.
{"formula": "FePdPt", "space_group": "C2/c", "property": "electric field gradients and quadrupole couplings", "method": {"name": "r²SCAN", "program": "our DFT code", "known_error": "These runs use our DFT code's usual PAW data, as the ground state did."}, "notes": ["The gradients are for atoms at rest. Vzz is the tensor's principal value of largest size. A coupling is the size of eQVzz/h, for the isotope's tabulated quadrupole moment Q (Stone, IAEA, INDC(NDS)-0833, 2021).", "Spin–orbit coupling is left out, which can move the gradients at and beside Pt. In our tests it moved some heavy elements' by next to nothing, and Bi's in Bi₂Se₃ by over half.", "We haven't compared a gradient at Pt with measurement, so the known error doesn't cover it.", "The gradients are those of the magnetic state, whose order, uneven filling of the orbitals or slight distortion can give a site a gradient or an asymmetry that the structure's symmetry forbids. Where it makes a site's atoms differ, the largest is given. An NQR line leaves out the hyperfine field of that order, which would split it.", "The remaining notes are on the crystal's structure and ground state.", "r²SCAN puts the magnetic metals Cr, Fe and Co too low in energy beside many of their compounds, so one that has been made can seem unstable, most of all where that element is among its competing phases.", "r²SCAN can give a metal moments that are too large, or that the real one lacks, and can choose the wrong order."], "caution": "Some of these results are doubtful; see the notes after them.", "values": {"sites": {"Fe": {"Vzz_1e21_V_per_m2": -1.01, "asymmetry": 0.95}, "Pd": {"Vzz_1e21_V_per_m2": 2.33, "asymmetry": 0.27, "isotope": "105Pd", "quadrupole_coupling_size_MHz": 37.2, "highest_NQR_line_MHz": 11.0}, "Pt": {"Vzz_1e21_V_per_m2": 5.3, "asymmetry": 0.98}}}, "structure": {"cell": {"a": 4.752, "b": 8.11, "c": 4.797, "beta": 111.61}, "sites": [["Fe", "4e", 0, 0.0948, 0.25], ["Pd", "4e", 0, 0.7614, 0.25], ["Pt", "4e", 0, 0.4233, 0.25]], "relaxed_in": "r²SCAN", "starting_structure": "a calculated one from the Alexandria database"}, "ground_state": {"method": "r²SCAN", "program": "our DFT code", "energy_above_hull_meV_per_atom": 31, "magnetic_order": "ferromagnetic"}, "notes_on_the_results": {"notes": ["By Löwdin's projections in our DFT code, Pt's d orbitals hold 9.08 electrons, and dxy + dx²−y² − (dxz + dyz)/2 − dz² is +0.01, with z along the axis of Vzz. These counts move charge from anions to cations, so they compare only between sites with like neighbours, and to about 0.03 electron. A positive imbalance makes Vzz more positive, but uneven p orbitals, which aren't counted, often outweigh it.", "The gradient at Pd and Pt is what is left of large parts that cancel. In our repeats of gradients over 0.3 × 10²¹ V/m² that passed our other checks, our DFT code's and VASP's sizes differed by over a quarter at 3 of 36 sites of Pd.", "At Fe and Pd, a coarser mesh of k-points may change the gradient by up to a quarter, or by 0.04 × 10²¹ V/m² where it is small.", "Where the asymmetry is near 1, Vzz's sign and axis say little."]}, "run_times": {"this_property": ["Our DFT code, r²SCAN single point with electric field gradients (6 atoms, 4,500 k-points, spin-polarised): 3.4 min on 16 vCPUs (Intel Xeon).", "Our DFT code, r²SCAN single point with electric field gradients on a coarser k-mesh as a check (6 atoms, 2,048 k-points, spin-polarised): 61 s on 16 vCPUs (Intel Xeon).", "Our DFT code, r²SCAN single point (6 atoms, 972 k-points, spin-polarised): 41 s on 16 vCPUs (AMD EPYC).", "Together these used 81 vCPU-minutes."]}}